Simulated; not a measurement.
{"layers_of": "O", "formula": "O", "series": "Only the coverage changes.", "face": "Ru(0001)", "about": "Part of a network of reactions for the thermal atomic layer deposition of Ru on itself. The slab was cut from the crystal at rev-vdW-DF2's lattice (a = 2.711, c = 4.276 Å), and is 6.4 Å thick, with its lowest 50% of atoms held. In rev-vdW-DF2's tests of this slab with Cl, CO and an adatom, a finer k-mesh than the energies' moved an energy of adsorption by up to 0.01 eV (0.5%), a wider cell (where the site was the same) by 0.01 eV (0.6%), and more held layers by 0.07 eV (3.3%), where the percentages are of those energies' mean size.", "method": "Plane-wave PAW DFT in our DFT code. rev-vdW-DF2 made the structures and vibrations, from starts that learned potentials proposed, and r²SCAN+rVV10, optB88-vdW and RPBE are single points on those structures. optB88-vdW is close kin to rev-vdW-DF2, so their agreement shows little. RPBE has no dispersion, so it binds large fragments too weakly, to the slab and to each other. A star marks what is adsorbed. Energies are electronic, with no zero-point energy unless they say so. PET-MAD ran with D3 dispersion. The slab is Ru64, with its lowest 32 atoms held, in a cell of 1.02 nm² by 22.5 Å, with a dipole correction. Its k-mesh is 2×2 shifted for structures and 3×3 shifted for energies, which are extrapolated from a Gaussian smearing of 0.2 eV. Each energy had a search for lower electronic states. rev-vdW-DF2's also tested for a magnet, and the other methods have spin only where it found one. Each layer is the lowest that was found with every copy whole and touching the slab, and with no atom of the slab over about 1.8 Å from its site. It has to repeat with the cell, so an order that doesn't fit is missed. Copies may not come within bonding distance, of about 1.25 single bonds, except by metal, Si or B atoms, or as bare P. Nothing here tests a layer against breaking up, or against a compound of the film.", "known_errors": ["Against 9 binding energies of H, O and small molecules on Ru, Rh and Ir, derived from measurements, the mean absolute error was 0.33 eV (29% of the mean size) in rev-vdW-DF2, 0.49 (43%) in r²SCAN+rVV10, 0.33 (29%) in optB88-vdW and 0.29 (25%) in RPBE. In rev-vdW-DF2, all of them were too strong. RPBE's error is mostly that of NH₃ and two alkanes, which it binds too weakly or not at all. In rev-vdW-DF2, 7 differences between them of over 0.2 eV (0.61 on average) were 25% off, and 100% had the right sign. So rev-vdW-DF2 missed our pass mark (0.2 eV and 25%, with differences under 50% off and 85% right in sign). Trends between faces are barely tested. No measured case had a halogen, a precursor or a large ligand, or was on Mo or a compound.", "Against the 7 densest layers seen in vacuum on Ru and Rh, the mean absolute error was 0.10 of a layer (17% of the mean size) in rev-vdW-DF2, 0.14 (23%) in r²SCAN+rVV10, 0.10 (17%) in optB88-vdW and 0.08 (14%) in RPBE. Ours end where one more molecule binds by under 30 kT, partly at assumed temperatures, and Cl's and Br's were 56% and 31% too dense in rev-vdW-DF2, though slow sticking may limit the measured ones. Against 2 measured falls of binding with coverage on Ru, the mean absolute error was 0.18 eV (41% of the mean size) in rev-vdW-DF2, 0.15 (34%) in r²SCAN+rVV10, 0.18 (40%) in optB88-vdW and 0.07 (16%) in RPBE. So rev-vdW-DF2 met our pass mark (20% in the layers, and 0.2 eV and 50% in the falls). No measured case was of a large ligand, or on Mo or a compound.", "For 42 random fragments and faces, a search twice as long from another seed differed by 0.010 eV a copy on average over 216 counts (4% of their mean change with coverage), and 0.24 at worst, where no atom of the slab had moved by over 0.8 Å. Where one had, it was 0.037 eV a copy on average over 69 counts (11% of their mean change with coverage), and 0.23 at worst.", "In 54 random cases with no spin in the narrower cells, VASP's r²SCAN+rVV10 gave the changes in a copy's mean energy with coverage within 0.011 eV of this program's on average (2.4% of their mean size), and 0.05 eV at worst."], "search": "At each count the learned potential PET-MAD began 64 to 80 relaxations, of ordered and random arrangements and of changes to the lowest. Another learned potential also ranked the lowest, with short anneals. DFT relaxed up to 4 of each count, and a lower one may exist.", "reaction": "½ O2(g) → O*", "how_to_read": "A further copy's energy is the mean for those added since the row before. Structures have z from the clean slab's highest atom. Only the last listed copy vibrates, with everything else still, and it needn't be a typical one.", "clean_face_in_rev-vdW-DF2": {"sides_Å": [[10.84, 0.0], [-5.42, 9.39]], "repeats_of_its_smallest_cell": 16, "work_function_eV": 5.3, "highest_atoms_Å": "Ru 0.01 1.56 -2.06; Ru -1.35 3.91 -2.06; Ru -2.70 6.26 -2.06; Ru -4.06 8.60 -2.06; Ru 2.72 1.56 -2.06; Ru 1.36 3.91 -2.06; Ru 0.01 6.26 -2.06; Ru -1.35 8.60 -2.06; Ru 5.43 1.56 -2.06; Ru 4.07 3.91 -2.06; Ru 2.72 6.26 -2.06; Ru 1.36 8.60 -2.06; Ru 8.14 1.56 -2.06; Ru 6.78 3.91 -2.06; Ru 5.43 6.26 -2.06; Ru 4.07 8.60 -2.06; Ru 1.36 0.78 0.00; Ru 0.00 3.13 0.00; Ru -1.35 5.48 0.00; Ru -2.71 7.82 0.00; Ru 4.07 0.78 0.00; Ru 2.71 3.13 0.00; Ru 1.36 5.48 0.00; Ru 0.00 7.82 0.00; Ru 6.78 0.78 0.00; Ru 5.42 3.13 0.00; Ru 4.07 5.48 0.00; Ru 2.71 7.82 0.00; Ru 9.49 0.78 0.00; Ru 8.13 3.13 0.00; Ru 6.78 5.48 0.00; Ru 5.42 7.82 0.00"}, "layers": [{"copies": 1, "per_nm²": 1.0, "each_further_copy_eV": {"rev-vdW-DF2": -3.06, "r²SCAN+rVV10": -3.2, "optB88-vdW": -3.07, "RPBE": -2.54, "range": "0.66 eV, 22% of their mean size (0.14 eV without RPBE)", "signs": "agree"}, "in_rev-vdW-DF2": {"copies_by_their_bonds": {"O to 3 Ru": 1}, "bonds_to_the_slab_Å": {"O–Ru": "1.99 to 2.00"}, "mean_bader_charge_e": -0.87, "work_function_eV": 5.34, "largest_move_of_a_slab_atom_Å": 0.12, "the_last_copy's_wavenumbers_cm-1": "385 386 467", "structure_Å": "O 1.36 8.61 1.17"}}, {"copies": 4, "per_nm²": 3.9, "each_further_copy_eV": {"rev-vdW-DF2": -3.02, "r²SCAN+rVV10": -3.15, "optB88-vdW": -3.03, "RPBE": -2.51, "range": "0.64 eV, 22% of their mean size (0.13 eV without RPBE)", "signs": "agree"}, "mean_of_all_copies_eV": {"rev-vdW-DF2": -3.03, "r²SCAN+rVV10": -3.17, "optB88-vdW": -3.04, "RPBE": -2.52}, "in_rev-vdW-DF2": {"copies_by_their_bonds": {"O to 3 Ru": 4}, "bonds_to_the_slab_Å": {"O–Ru": "2.00 to 2.01"}, "to_the_nearest_other_copy_Å": "5.42", "mean_bader_charge_e": -0.88, "work_function_eV": 5.46, "largest_move_of_a_slab_atom_Å": 0.11, "the_last_copy's_wavenumbers_cm-1": "374 378 470", "structure_Å": "O 0.01 1.56 1.20; O 5.43 1.56 1.20; O -2.70 6.26 1.20; O 2.72 6.26 1.20"}}, {"copies": 6, "per_nm²": 5.9, "each_further_copy_eV": {"rev-vdW-DF2": -2.53, "r²SCAN+rVV10": -2.58, "optB88-vdW": -2.52, "RPBE": -2.01, "range": "0.57 eV, 24% of their mean size (0.06 eV without RPBE)", "signs": "agree"}, "mean_of_all_copies_eV": {"rev-vdW-DF2": -2.86, "r²SCAN+rVV10": -2.97, "optB88-vdW": -2.87, "RPBE": -2.35}, "in_rev-vdW-DF2": {"copies_by_their_bonds": {"O to 3 Ru": 6}, "bonds_to_the_slab_Å": {"O–Ru": "1.97 to 2.04"}, "to_the_nearest_other_copy_Å": "2.80 to 2.81", "mean_bader_charge_e": -0.83, "work_function_eV": 5.8, "largest_move_of_a_slab_atom_Å": 0.12, "the_last_copy's_wavenumbers_cm-1": "364 406 492", "structure_Å": "O 5.33 1.60 1.23; O 0.10 1.59 1.23; O -2.81 6.30 1.23; O 8.13 1.67 1.32; O 0.00 6.37 1.32; O 2.81 6.28 1.23"}}, {"copies": 8, "per_nm²": 7.9, "each_further_copy_eV": {"rev-vdW-DF2": -2.4, "r²SCAN+rVV10": -2.47, "optB88-vdW": -2.39, "RPBE": -1.86, "range": "0.61 eV, 27% of their mean size (0.08 eV without RPBE)", "signs": "agree"}, "mean_of_all_copies_eV": {"rev-vdW-DF2": -2.74, "r²SCAN+rVV10": -2.85, "optB88-vdW": -2.75, "RPBE": -2.23}, "in_rev-vdW-DF2": {"copies_by_their_bonds": {"O to 3 Ru": 8}, "bonds_to_the_slab_Å": {"O–Ru": "1.99 to 2.00"}, "to_the_nearest_other_copy_Å": "2.71", "mean_bader_charge_e": -0.81, "work_function_eV": 6.06, "largest_move_of_a_slab_atom_Å": 0.12, "the_last_copy's_wavenumbers_cm-1": "363 444 502", "structure_Å": "O 5.43 1.64 1.28; O 0.01 1.64 1.28; O -2.71 6.33 1.28; O 8.14 1.64 1.28; O 0.01 6.33 1.28; O 2.72 6.33 1.28; O 2.72 1.64 1.28; O 5.43 6.33 1.28"}}, {"copies": 10, "per_nm²": 9.8, "each_further_copy_eV": {"rev-vdW-DF2": -2.13, "r²SCAN+rVV10": -2.19, "optB88-vdW": -2.12, "RPBE": -1.65, "range": "0.54 eV, 27% of their mean size (0.07 eV without RPBE)", "signs": "agree"}, "mean_of_all_copies_eV": {"rev-vdW-DF2": -2.62, "r²SCAN+rVV10": -2.72, "optB88-vdW": -2.62, "RPBE": -2.11}, "in_rev-vdW-DF2": {"copies_by_their_bonds": {"O to 3 Ru": 10}, "bonds_to_the_slab_Å": {"O–Ru": "1.97 to 2.03"}, "to_the_nearest_other_copy_Å": "2.66 to 3.04", "mean_bader_charge_e": -0.78, "work_function_eV": 6.38, "largest_move_of_a_slab_atom_Å": 0.15, "the_last_copy's_wavenumbers_cm-1": "363 439 525", "structure_Å": "O 5.41 1.51 1.32; O 0.01 0.00 1.49; O 2.73 6.36 1.33; O -2.68 6.36 1.31; O -0.02 6.36 1.27; O 5.40 6.32 1.30; O 6.80 3.88 1.35; O 1.27 3.83 1.35; O 2.68 1.50 1.29; O 8.21 1.49 1.30"}}, {"copies": 12, "per_nm²": 11.8, "each_further_copy_eV": {"rev-vdW-DF2": -1.99, "r²SCAN+rVV10": -2.13, "optB88-vdW": -1.97, "RPBE": -1.38, "range": "0.75 eV, 40% of their mean size (0.16 eV without RPBE)", "signs": "agree"}, "mean_of_all_copies_eV": {"rev-vdW-DF2": -2.51, "r²SCAN+rVV10": -2.62, "optB88-vdW": -2.52, "RPBE": -1.99}, "in_rev-vdW-DF2": {"copies_by_their_bonds": {"O to 3 Ru": 12}, "bonds_to_the_slab_Å": {"O–Ru": "1.98 to 2.00"}, "to_the_nearest_other_copy_Å": "2.69", "mean_bader_charge_e": -0.76, "work_function_eV": 6.48, "largest_move_of_a_slab_atom_Å": 0.13, "the_last_copy's_wavenumbers_cm-1": "394 481 545", "structure_Å": "O 1.37 3.91 1.33; O 6.79 3.92 1.32; O 5.42 1.56 1.32; O 4.08 8.61 1.32; O 0.00 1.55 1.32; O -1.36 3.92 1.33; O -4.07 8.61 1.33; O 1.35 8.61 1.33; O -2.71 6.25 1.33; O -1.35 8.61 1.32; O 2.71 6.25 1.32; O 4.06 3.92 1.33"}}, {"copies": 14, "per_nm²": 13.8, "each_further_copy_eV": {"rev-vdW-DF2": -1.79, "r²SCAN+rVV10": -1.93, "optB88-vdW": -1.78, "RPBE": -1.25, "range": "0.68 eV, 40% of their mean size (0.15 eV without RPBE)", "signs": "agree"}, "mean_of_all_copies_eV": {"rev-vdW-DF2": -2.41, "r²SCAN+rVV10": -2.52, "optB88-vdW": -2.41, "RPBE": -1.88}, "in_rev-vdW-DF2": {"copies_by_their_bonds": {"O to 3 Ru": 14}, "bonds_to_the_slab_Å": {"O–Ru": "1.97 to 2.02"}, "to_the_nearest_other_copy_Å": "2.63 to 3.00", "mean_bader_charge_e": -0.74, "work_function_eV": 6.62, "largest_move_of_a_slab_atom_Å": 0.15, "the_last_copy's_wavenumbers_cm-1": "426 490 554", "structure_Å": "O 1.31 3.85 1.35; O 8.24 1.50 1.32; O 6.78 3.92 1.34; O 0.00 6.26 1.34; O -2.74 6.32 1.35; O 10.84 0.00 1.49; O 2.60 1.50 1.32; O 5.42 1.55 1.34; O 5.42 6.39 1.32; O -1.43 8.60 1.35; O 2.74 6.33 1.35; O 1.43 8.60 1.35; O 4.05 3.92 1.34; O -1.32 3.85 1.35"}}, {"copies": 16, "per_nm²": 15.7, "each_further_copy_eV": {"rev-vdW-DF2": -1.4, "r²SCAN+rVV10": -1.57, "optB88-vdW": -1.38, "RPBE": -0.75, "range": "0.82 eV, 64% of their mean size (0.19 eV without RPBE)", "signs": "agree"}, "mean_of_all_copies_eV": {"rev-vdW-DF2": -2.28, "r²SCAN+rVV10": -2.4, "optB88-vdW": -2.28, "RPBE": -1.74}, "in_rev-vdW-DF2": {"copies_by_their_bonds": {"O to 3 Ru": 16}, "bonds_to_the_slab_Å": {"O–Ru": "1.98"}, "to_the_nearest_other_copy_Å": "2.71", "mean_bader_charge_e": -0.73, "work_function_eV": 6.58, "largest_move_of_a_slab_atom_Å": 0.15, "the_last_copy's_wavenumbers_cm-1": "492 493 551", "structure_Å": "O 5.42 6.26 1.35; O 8.13 1.56 1.35; O 4.06 8.61 1.35; O 0.00 1.56 1.35; O 1.35 8.61 1.35; O 6.77 3.91 1.35; O -4.07 8.61 1.35; O 2.71 6.26 1.35; O -1.36 8.61 1.35; O -2.71 6.26 1.35; O 2.71 1.56 1.35; O 1.35 3.91 1.35; O -1.36 3.91 1.35; O 0.00 6.26 1.35; O 5.42 1.56 1.35; O 4.06 3.91 1.35"}}], "denser_layers": "With 17 copies PET-MAD's relaxations left no such layer: two copies came within bonding distance (31 starts); one of the slab's atoms left its site (1 start). DFT didn't try that count. So the last row is where the search ended, and a real layer may saturate before or after it.", "whether_the_methods_agree_on_further_copies": {"margin_eV": 0.05, "on_each_member's_sign": {"agree": 8, "disagree": 0}, "on_each_pair's_order": {"agree": 27, "disagree": 0, "too_close_to_tell": 1}}, "at_equilibrium": {"about": "Which of these counts, or none, has the lowest free energy under 10 Pa of O2 as an ideal gas. Every copy is given the last one's harmonic vibrations, or the nearest row's where that copy isn't bound as most are, with modes under 50 cm⁻¹ raised to that. The entropy of their arrangement is left out, so it's rough, and it says nothing of how fast the layer forms, or of whether it reacts instead.", "°C": [200, 300, 400], "copies": {"rev-vdW-DF2": ["16 or more", "16 or more", "16 or more"], "r²SCAN+rVV10": ["16 or more", "16 or more", "16 or more"], "optB88-vdW": ["16 or more", "16 or more", "16 or more"], "RPBE": ["16 or more", 14, 14]}, "the_next_lowest_in_rev-vdW-DF2": ["14, at +1.35 eV a cell", "14, at +1.07 eV a cell", "14, at +0.78 eV a cell"]}, "run_times": ["a search for a fragment's layers with the learned potential PET-MAD (82 atoms): 707 s on 16 vCPUs (AMD EPYC).", "anneals by molecular dynamics, and relaxations with a learned potential, and not DFT, 8 runs (65 to 80 atoms): 83 to 113 s each on one shared H100.", "relaxations with a learned potential, and not DFT, 8 runs (65 to 80 atoms): 1 to 2 s each on one shared H100.", "rev-vdW-DF2 relaxation of a slab in our DFT code, 29 runs (64 to 80 atoms): 27 to 46 s each on 16 vCPUs (AMD EPYC).", "rev-vdW-DF2 single point on a slab in our DFT code, with a search for lower electronic states, 10 runs (64 to 80 atoms): 16 to 310 s each on 16 vCPUs (AMD EPYC).", "r²SCAN+rVV10 single point on a slab in our DFT code, with a search for lower electronic states, 9 runs (64 to 80 atoms): 103 to 202 s each on 16 vCPUs (AMD EPYC).", "optB88-vdW single point on a slab in our DFT code, with a search for lower electronic states, 9 runs (64 to 80 atoms): 32 to 51 s each on 16 vCPUs (AMD EPYC).", "RPBE single point on a slab in our DFT code, with a search for lower electronic states, 9 runs (64 to 80 atoms): 24 to 44 s each on 16 vCPUs (AMD EPYC).", "rev-vdW-DF2 force constants of an adsorbate by finite differences in our DFT code, 8 runs (65 to 80 atoms): 64 to 86 s each on 16 vCPUs (AMD EPYC)."]}